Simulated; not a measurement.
{"formula": "Ru", "space_group": "P6_3/mmc", "property": "dilute substitutional solute", "of": {"solute": "Nb"}, "method": {"name": "r²SCAN supercell, relaxed in a fixed cell and corrected for its strain", "program": "dft", "known_error": "In pure non-magnetic metals, plain r²SCAN missed 22 measured heats of solution by 0.13 eV on average and up to 0.5, 32 changes of volume by 0.6 Å³ and up to 3.8, with transition metals' the worst, and 18 bindings with a vacancy by 0.07 eV and up to 0.2, and all three heats at saturation were 0.3 to 0.7 eV too high."}, "notes": ["One atom of Nb took the place of one of Ru in a supercell of 48 atoms that repeats every 9.4 Å, and the atoms were relaxed in the fixed cell.", "No site between the atoms was calculated. Each relaxation kept its starting symmetry, so a lower form with less would have been missed. Zero-point motion and the entropy of vibrations are left out."], "values": {"replaces": "Ru", "heat_of_solution_from_its_element_eV": -0.53, "heat_of_solution_at_saturation_eV": 0.25, "change_of_volume_Å3_per_solute_atom": 4.1, "strongest_binding_with_a_neighbouring_vacancy_eV": 0.21}, "structure": {"cell": {"a": 2.704, "c": 4.261}, "sites": [["Ru", "2c", "1/3", "2/3", 0.25]], "relaxed_in": "r²SCAN", "starting_structure": "a measured one from the Crystallography Open Database"}, "ground_state": {"method": "r²SCAN", "program": "dft", "energy_above_hull_meV_per_atom": 0, "magnetic_order": "none"}, "notes_on_the_results": {"notes": ["Its heat of solution is −0.53 eV, counted from bcc Nb (space group Im-3m), so dissolving it gives off heat. At saturation the heat is 0.25 eV, with a chemical potential, counted from the element at 0 K, of −0.78 eV for Nb, in equilibrium with solid Nb₃Ru₅ from our own calculations. That heat depends on how stable solid Nb₃Ru₅ really is, for which only a predicted structure was used. The higher that is, the less dissolves.", "Relaxing moves the nearest atoms: 12 Ru by 0.03 Å outwards on average. By the cell's stress and the host's bulk modulus, each atom of Nb would swell the crystal by 4.1 Å³, or 30% of a mean atom's volume. For the fixed cell's strain, 0.02 eV has been taken off its energy there. The Nb has next to no moment.", "Its binding energy with a vacancy of Ru at 2.64 Å is 0.21 eV, so they attract. There the Nb moves 0.15 Å towards the empty site. With other neighbours it is 0.17 eV for Ru at 2.70 Å. Each is counted from the solute and the vacancy in cells of their own, with every cell corrected for its strain."]}, "run_times": {"this_property": ["Choice of a supercell: 3 s on 16 vCPUs (AMD EPYC).", "r²SCAN single point, 3 runs (2 atoms, 5,184 k-points): 7 to 11 s each on 4 vCPUs (AMD EPYC), summing to 25 s.", "r²SCAN single point, 10 runs: from 43 s (48 atoms, 3×3×3 k-mesh, spin-polarised) to 4.6 min (47 atoms, 6×6×6 k-mesh) on 16 vCPUs (AMD EPYC), summing to 21 min.", "r²SCAN relaxation in a fixed cell, 8 runs (3×3×3 k-mesh): from 28 s (48 atoms, 5 steps) to 84 s (47 atoms, 5 steps) on 16 vCPUs (AMD EPYC), summing to 6.8 min.", "Together these used 7.4 vCPU-hours.", "Its runs, timed or not, include those on the perfect crystal, but not any shared ones behind its elements' energies and its competing phases."]}}